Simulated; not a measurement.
{"material": "amorphous Si₀.₇Sc₀.₃O₁.₈₅ on Si", "family": "amorphous insulators on silicon, germanium and other cubic channels", "design": {"channel": "Si", "host": "Si", "guest": "Sc", "share": 0.3, "nitrogen": 0}, "what": "one periodic stack of amorphous Si₀.₇Sc₀.₃O₁.₈₅ and Si(001), with two interfaces", "formula": "Sc14O101Si120", "method": "A stack is periodic, with two abrupt interfaces on Si(001), and has no native oxide, interlayer, hydrogen or fixed charge. The insulator has just enough extra anions to take the electrons of the faces' cut bonds. The insulator was melted and quenched between the faces by the learned potential PET-MAD, with every mass set to 25 u, under restraints that keep the channel whole, its back bonds free of anions, the anions apart and the film unpolarised. Then r²SCAN relaxed it for up to about eight steps at one k-point, with the channel's inner planes held, and lined up the two sides by the potentials at their atoms. The insulator's edges are medians over 6 cells of the glass alone, which PET-MAD quenched and r²SCAN relaxed. They are from PBE0 with 1/ε∞ of exact exchange, in one snapshot of PET-MAD's zero-point and 300 K vibrations. The channel's edges are HSE06's at r²SCAN's lattice, with the valence edge raised as spin–orbit coupling raises r²SCAN's. The code is our DFT code, but for the channel's lattice and spin–orbit shift and the glass's ε∞, which are VASP's.", "check_against_measurements": {"summary": "This method failed its check, against internal photoemission from one group on 12 channels and photoemission from seven groups on silicon. Between channels, a change in the insulator's conduction edge over the channel's valence edge was 0.68 eV off (root mean square), where 0.5 was allowed and predicting no change gives 0.70. A change of insulator was 0.69 eV off for electrons, against 0.64, and 0.87 for holes, against 0.92. Without silica, both were about twice as far off as predicting no change. Against internal photoemission, the conduction edges of insulators other than silica lay 0.5 eV too low on silicon, on average, and 0.5 eV too high on germanium. Barriers for holes were 0.7 eV too high on average, and Al₂O₃'s and HfO₂'s on silicon 0.9 to 2.3 eV too high. Nine of the alloy channels weren't compared, SiGe among them. The channel's gap, which the barrier for electrons subtracts, is unchecked, as are the density, the permittivity and the bonds.", "properties": {}}, "caveats": ["The potential feels no long-range field, and it sets where the ions near the interface end up, and so the interface's dipole. Melting eight pairs again in r²SCAN moved their mean barriers by up to 0.7 eV, and the standard errors leave that out.", "A stack has a gap if r²SCAN gives it over 0.3 eV at its one k-point. The others are averaged in, and the mean is unsound if they are the majority.", "By our own rule, a cell is partly crystallised if its cations' strongest Bragg peak is over half a perfect crystal's. Glassy ones have 0.15 to 0.4 of it, and some lie between.", "The hybrid's gaps of these glasses can miss those of real films by about 2 eV either way. Silica's is 9.9 eV against a measured 8.9 (Afanas'ev and Stesmans, 2000)."], "against_photoemission": "This very pair wasn't compared. In the check's SiO₂ on Si, the insulator's conduction edge over the channel's valence edge is 0.11 eV below the median of 3 series of measurements (whose values span 0.2 eV), and the barrier for holes is 1.13 eV above the median of 5 series of measurements (whose values span 0.5 eV). This design may miss by another amount.", "this_stack": {"electron_barrier_ev": 2.624, "hole_barrier_ev": 4.514, "r2scan_gap_at_one_k_point_ev": 1.17}, "mean_of_all_stacks": {"electron_barrier_ev": 2.413, "hole_barrier_ev": 4.725, "percent_with_a_gap": 80.0}, "partly_crystallised": false, "strongest_bragg_peak_of_the_cations": 0.261, "mean_atom_of_the_channel_faces": {"bonds_to_insulator_anions": 2.0, "bonds_to_insulator_cations": 0.0, "bonds_along_the_face": 0.0, "share_with_under_four_bonds": 0.0}, "largest_force_left_ev_angstrom": 0.21, "quench_ps": 13.8, "structure_from_learned_potential": {"lattice_angstrom": [[10.88, 0.0, 0.0], [0.0, 10.88, 0.0], [0.0, 0.0, 33.335]], "sites_fractional": [["Si", 0.9861, 0.9706, 0.4061], ["Si", 0.273, 0.2688, 0.4071], ["Si", 0.9642, 0.4885, 0.4082], ["Si", 0.2672, 0.7839, 0.4057], ["Si", 0.4687, 0.0017, 0.4113], ["Si", 0.771, 0.2659, 0.4141], ["Si", 0.4733, 0.4833, 0.4149], ["Si", 0.7763, 0.7662, 0.4052], ["Si", 0.1212, 0.3802, 0.3718], ["Si", 0.375, 0.1319, 0.3641], ["Si", 0.1259, 0.8764, 0.3625], ["Si", 0.3743, 0.6265, 0.3715], ["Si", 0.6241, 0.3761, 0.3731], ["Si", 0.8777, 0.1275, 0.371], ["Si", 0.6226, 0.8854, 0.3733], ["Si", 0.8709, 0.6242, 0.3625], ["Si", 0.002, 0.2511, 0.3287], ["Si", 0.2511, 0.0043, 0.3245], ["Si", 0.0012, 0.7478, 0.3243], ["Si", 0.2486, 0.5026, 0.329], ["Si", 0.5064, 0.2554, 0.327], ["Si", 0.7501, 0.003, 0.3291], ["Si", 0.5018, 0.7529, 0.3298], ["Si", 0.7419, 0.4954, 0.3266], ["Si", 0.125, 0.125, 0.2856], ["Si", 0.375, 0.375, 0.2856], ["Si", 0.125, 0.625, 0.2856], ["Si", 0.375, 0.875, 0.2856], ["Si", 0.625, 0.125, 0.2856], ["Si", 0.875, 0.375, 0.2856], ["Si", 0.625, 0.625, 0.2856], ["Si", 0.875, 0.875, 0.2856], ["Si", 0.0, 0.0, 0.2448], ["Si", 0.25, 0.25, 0.2448], ["Si", 0.0, 0.5, 0.2448], ["Si", 0.25, 0.75, 0.2448], ["Si", 0.5, 0.0, 0.2448], ["Si", 0.75, 0.25, 0.2448], ["Si", 0.5, 0.5, 0.2448], ["Si", 0.75, 0.75, 0.2448], ["Si", 0.125, 0.375, 0.204], ["Si", 0.375, 0.125, 0.204], ["Si", 0.125, 0.875, 0.204], ["Si", 0.375, 0.625, 0.204], ["Si", 0.625, 0.375, 0.204], ["Si", 0.875, 0.125, 0.204], ["Si", 0.625, 0.875, 0.204], ["Si", 0.875, 0.625, 0.204], ["Si", 0.0, 0.25, 0.1632], ["Si", 0.25, 0.0, 0.1632], ["Si", 0.0, 0.75, 0.1632], ["Si", 0.25, 0.5, 0.1632], ["Si", 0.5, 0.25, 0.1632], ["Si", 0.75, 0.0, 0.1632], ["Si", 0.5, 0.75, 0.1632], ["Si", 0.75, 0.5, 0.1632], ["Si", 0.125, 0.125, 0.1224], ["Si", 0.375, 0.375, 0.1224], ["Si", 0.125, 0.625, 0.1224], ["Si", 0.375, 0.875, 0.1224], ["Si", 0.625, 0.125, 0.1224], ["Si", 0.875, 0.375, 0.1224], ["Si", 0.625, 0.625, 0.1224], ["Si", 0.875, 0.875, 0.1224], ["Si", 0.0062, 0.9938, 0.0833], ["Si", 0.2471, 0.2561, 0.0832], ["Si", 0.9991, 0.5043, 0.0818], ["Si", 0.2511, 0.7523, 0.0797], ["Si", 0.4965, 0.0041, 0.0801], ["Si", 0.7476, 0.25, 0.0816], ["Si", 0.509, 0.4983, 0.0814], ["Si", 0.746, 0.7478, 0.0802], ["Si", 0.1328, 0.3881, 0.0419], ["Si", 0.366, 0.1357, 0.0411], ["Si", 0.1259, 0.8798, 0.0373], ["Si", 0.388, 0.6281, 0.0424], ["Si", 0.6363, 0.3792, 0.0373], ["Si", 0.8794, 0.1197, 0.0463], ["Si", 0.6231, 0.8789, 0.0395], ["Si", 0.8709, 0.6173, 0.0387], ["Si", 0.0065, 0.2479, 0.0099], ["Si", 0.2111, 0.049, 0.9992], ["Si", 0.9742, 0.7671, 0.0016], ["Si", 0.2795, 0.4965, 0.0009], ["Si", 0.4736, 0.2842, 0.0035], ["Si", 0.7789, 0.9819, 0.0035], ["Si", 0.5085, 0.7451, 0.998], ["Si", 0.8038, 0.4524, 0.9927], ["O", 0.0582, 0.9858, 0.4489], ["Si", 0.8452, 0.9924, 0.5796], ["Sc", 0.5707, 0.0422, 0.7941], ["O", 0.9556, 0.3829, 0.7064], ["Sc", 0.1983, 0.5157, 0.5565], ["O", 0.3467, 0.506, 0.523], ["O", 0.032, 0.4448, 0.8502], ["O", 0.3449, 0.9358, 0.6811], ["Si", 0.7109, 0.1553, 0.8576], ["O", 0.8037, 0.5252, 0.5776], ["O", 0.5979, 0.6444, 0.8771], ["O", 0.4944, 0.8787, 0.8012], ["O", 0.1387, 0.7068, 0.8964], ["O", 0.9309, 0.9256, 0.8503], ["Si", 0.6966, 0.6219, 0.8414], ["O", 0.699, 0.7607, 0.6896], ["O", 0.3569, 0.8943, 0.8938], ["O", 0.5921, 0.5214, 0.5362], ["Si", 0.8347, 0.0995, 0.7349], ["O", 0.8033, 0.5132, 0.4982], ["O", 0.879, 0.87, 0.4165], ["O", 0.7532, 0.3536, 0.7537], ["Si", 0.0026, 0.7797, 0.5402], ["O", 0.7526, 0.759, 0.8277], ["O", 0.2163, 0.5719, 0.6156], ["O", 0.5176, 0.3284, 0.5006], ["O", 0.5172, 0.9978, 0.9399], ["O", 0.22, 0.7302, 0.6788], ["Sc", 0.7062, 0.6639, 0.9222], ["O", 0.0846, 0.0567, 0.6678], ["Sc", 0.6442, 0.2097, 0.5095], ["O", 0.3449, 0.542, 0.7411], ["O", 0.4139, 0.4092, 0.8051], ["O", 0.8755, 0.8747, 0.988], ["O", 0.9923, 0.8258, 0.6699], ["O", 0.8439, 0.2202, 0.8606], ["O", 0.7867, 0.49, 0.9453], ["Si", 0.8625, 0.6274, 0.4752], ["Si", 0.9951, 0.3916, 0.6594], ["Si", 0.4403, 0.4859, 0.7095], ["O", 0.9154, 0.2848, 0.6325], ["O", 0.8075, 0.574, 0.7247], ["Si", 0.3337, 0.5257, 0.7892], ["O", 0.9467, 0.166, 0.7579], ["Si", 0.0531, 0.53, 0.81], ["O", 0.8005, 0.1717, 0.6925], ["O", 0.9584, 0.5209, 0.6387], ["Si", 0.0337, 0.9442, 0.6962], ["O", 0.9061, 0.3382, 0.9859], ["O", 0.325, 0.1733, 0.5213], ["O", 0.2621, 0.3577, 0.8735], ["O", 0.8793, 0.039, 0.6279], ["O", 0.1893, 0.483, 0.7955], ["Sc", 0.6021, 0.37, 0.7867], ["O", 0.041, 0.2635, 0.8973], ["Si", 0.1397, 0.0385, 0.622], ["Si", 0.8269, 0.5792, 0.6214], ["O", 0.7567, 0.689, 0.447], ["O", 0.655, 0.5308, 0.8062], ["O", 0.9069, 0.7265, 0.5076], ["O", 0.4043, 0.81, 0.969], ["O", 0.5696, 0.1148, 0.5551], ["O", 0.3044, 0.3703, 0.5968], ["Si", 0.3878, 0.9266, 0.9397], ["Si", 0.2638, 0.8381, 0.7076], ["O", 0.7632, 0.3261, 0.5417], ["O", 0.807, 0.5493, 0.8683], ["Si", 0.2624, 0.4456, 0.6361], ["Sc", 0.0181, 0.1256, 0.8558], ["O", 0.4436, 0.1607, 0.7708], ["O", 0.5089, 0.0304, 0.6309], ["O", 0.1496, 0.9979, 0.8695], ["O", 0.2751, 0.0095, 0.9569], ["Si", 0.6101, 0.0726, 0.5981], ["O", 0.3771, 0.883, 0.415], ["O", 0.8526, 0.1063, 0.5499], ["O", 0.2438, 0.1904, 0.4476], ["O", 0.5386, 0.2227, 0.9648], ["O", 0.0716, 0.4796, 0.9205], ["O", 0.9787, 0.5741, 0.449], ["O", 0.0409, 0.6731, 0.815], ["O", 0.1435, 0.9124, 0.7268], ["Si", 0.7327, 0.4729, 0.5385], ["Si", 0.8195, 0.1701, 0.6455], ["O", 0.72, 0.5399, 0.6527], ["Si", 0.6948, 0.6152, 0.6947], ["O", 0.1508, 0.8969, 0.6108], ["O", 0.0163, 0.6865, 0.9623], ["Si", 0.6089, 0.1121, 0.9429], ["O", 0.7128, 0.0628, 0.7582], ["O", 0.3395, 0.7998, 0.7471], ["O", 0.872, 0.3768, 0.4216], ["Si", 0.4816, 0.4712, 0.5055], ["O", 0.4842, 0.3523, 0.7283], ["O", 0.1007, 0.8611, 0.5164], ["O", 0.1421, 0.3753, 0.657], ["O", 0.1908, 0.774, 0.4484], ["O", 0.8974, 0.9731, 0.715], ["Sc", 0.2376, 0.2266, 0.568], ["O", 0.4647, 0.0792, 0.4553], ["O", 0.13, 0.2133, 0.8165], ["O", 0.6929, 0.1816, 0.621], ["O", 0.9262, 0.8771, 0.5679], ["O", 0.2742, 0.9746, 0.4834], ["Si", 0.3739, 0.7993, 0.794], ["O", 0.1026, 0.1503, 0.9871], ["Si", 0.293, 0.9728, 0.8581], ["O", 0.2507, 0.2673, 0.7425], ["O", 0.7073, 0.0053, 0.8461], ["O", 0.2346, 0.5807, 0.9628], ["Sc", 0.8118, 0.8544, 0.6578], ["O", 0.6104, 0.673, 0.9726], ["Si", 0.1194, 0.6197, 0.9342], ["O", 0.2813, 0.1, 0.6236], ["O", 0.3739, 0.3861, 0.9867], ["Sc", 0.9404, 0.2625, 0.5645], ["O", 0.5619, 0.5684, 0.7098], ["Sc", 0.3144, 0.254, 0.825], ["O", 0.0731, 0.6728, 0.5649], ["O", 0.0947, 0.3547, 0.5518], ["Si", 0.1243, 0.3809, 0.8853], ["O", 0.3707, 0.0914, 0.8457], ["O", 0.3675, 0.6563, 0.8093], ["Sc", 0.8782, 0.408, 0.8945], ["Si", 0.8589, 0.4444, 0.7406], ["O", 0.6473, 0.1714, 0.9009], ["O", 0.6231, 0.2168, 0.824], ["Si", 0.7894, 0.8745, 0.8576], ["O", 0.3733, 0.4616, 0.6675], ["Sc", 0.0849, 0.8109, 0.8514], ["O", 0.9663, 0.4584, 0.7762], ["O", 0.0825, 0.1325, 0.5884], ["O", 0.3698, 0.3757, 0.4205], ["Si", 0.3304, 0.1103, 0.4783], ["Sc", 0.0819, 0.2813, 0.7634], ["O", 0.7047, 0.9512, 0.5937], ["O", 0.4063, 0.1645, 0.6888], ["Si", 0.3906, 0.2298, 0.7318], ["O", 0.5015, 0.533, 0.4602], ["O", 0.2639, 0.8668, 0.8224], ["O", 0.8467, 0.7228, 0.6207], ["O", 0.7711, 0.8271, 0.9028], ["Si", 0.3861, 0.0554, 0.6567], ["Si", 0.1535, 0.8979, 0.4736], ["O", 0.7251, 0.2057, 0.455], ["O", 0.7313, 0.066, 0.9659], ["Sc", 0.1118, 0.7304, 0.6304]]}, "structure_after_r2scan": {"lattice_angstrom": [[10.88, 0.0, 0.0], [0.0, 10.88, 0.0], [0.0, 0.0, 33.335]], "sites_fractional": [["Si", 0.9841, 0.9632, 0.4061], ["Si", 0.272, 0.2632, 0.4046], ["Si", 0.959, 0.4774, 0.4069], ["Si", 0.2664, 0.7787, 0.4034], ["Si", 0.4693, 0.9941, 0.4086], ["Si", 0.7668, 0.2564, 0.4089], ["Si", 0.471, 0.4778, 0.4127], ["Si", 0.7748, 0.7588, 0.4045], ["Si", 0.1189, 0.375, 0.3712], ["Si", 0.3762, 0.1283, 0.3628], ["Si", 0.1243, 0.8739, 0.362], ["Si", 0.3742, 0.6225, 0.3703], ["Si", 0.6222, 0.3737, 0.3716], ["Si", 0.8806, 0.1208, 0.3694], ["Si", 0.6236, 0.879, 0.3725], ["Si", 0.8706, 0.6188, 0.3621], ["Si", 0.0007, 0.2484, 0.3276], ["Si", 0.2494, 0.002, 0.3241], ["Si", 0.9992, 0.7456, 0.324], ["Si", 0.2467, 0.4995, 0.3284], ["Si", 0.5053, 0.2541, 0.3258], ["Si", 0.7497, 0.9995, 0.3283], ["Si", 0.5004, 0.7509, 0.3289], ["Si", 0.7407, 0.4937, 0.3257], ["Si", 0.125, 0.125, 0.2856], ["Si", 0.375, 0.375, 0.2856], ["Si", 0.125, 0.625, 0.2856], ["Si", 0.375, 0.875, 0.2856], ["Si", 0.625, 0.125, 0.2856], ["Si", 0.875, 0.375, 0.2856], ["Si", 0.625, 0.625, 0.2856], ["Si", 0.875, 0.875, 0.2856], ["Si", 0.0, 0.0, 0.2448], ["Si", 0.25, 0.25, 0.2448], ["Si", 0.0, 0.5, 0.2448], ["Si", 0.25, 0.75, 0.2448], ["Si", 0.5, 0.0, 0.2448], ["Si", 0.75, 0.25, 0.2448], ["Si", 0.5, 0.5, 0.2448], ["Si", 0.75, 0.75, 0.2448], ["Si", 0.125, 0.375, 0.204], ["Si", 0.375, 0.125, 0.204], ["Si", 0.125, 0.875, 0.204], ["Si", 0.375, 0.625, 0.204], ["Si", 0.625, 0.375, 0.204], ["Si", 0.875, 0.125, 0.204], ["Si", 0.625, 0.875, 0.204], ["Si", 0.875, 0.625, 0.204], ["Si", 0.0, 0.25, 0.1632], ["Si", 0.25, 0.0, 0.1632], ["Si", 0.0, 0.75, 0.1632], ["Si", 0.25, 0.5, 0.1632], ["Si", 0.5, 0.25, 0.1632], ["Si", 0.75, 0.0, 0.1632], ["Si", 0.5, 0.75, 0.1632], ["Si", 0.75, 0.5, 0.1632], ["Si", 0.125, 0.125, 0.1224], ["Si", 0.375, 0.375, 0.1224], ["Si", 0.125, 0.625, 0.1224], ["Si", 0.375, 0.875, 0.1224], ["Si", 0.625, 0.125, 0.1224], ["Si", 0.875, 0.375, 0.1224], ["Si", 0.625, 0.625, 0.1224], ["Si", 0.875, 0.875, 0.1224], ["Si", 0.0042, 0.9949, 0.0828], ["Si", 0.2501, 0.2531, 0.0818], ["Si", 0.0026, 0.5021, 0.0821], ["Si", 0.2473, 0.7537, 0.0801], ["Si", 0.4965, 0.0035, 0.0795], ["Si", 0.748, 0.2475, 0.0824], ["Si", 0.5053, 0.5002, 0.0817], ["Si", 0.7458, 0.7474, 0.0805], ["Si", 0.1318, 0.384, 0.0409], ["Si", 0.3682, 0.1326, 0.0377], ["Si", 0.1233, 0.8797, 0.0365], ["Si", 0.3777, 0.6262, 0.0427], ["Si", 0.6311, 0.3742, 0.0397], ["Si", 0.8744, 0.1172, 0.045], ["Si", 0.62, 0.8745, 0.0391], ["Si", 0.8743, 0.618, 0.0404], ["Si", 0.0019, 0.2463, 0.0091], ["Si", 0.2057, 0.048, 0.9975], ["Si", 0.9745, 0.7638, 0.0004], ["Si", 0.28, 0.4891, 0.9997], ["Si", 0.48, 0.2807, 0.0001], ["Si", 0.7763, 0.9743, 0.0027], ["Si", 0.4943, 0.7455, 0.9991], ["Si", 0.7964, 0.4525, 0.0001], ["O", 0.0529, 0.9738, 0.45], ["Si", 0.8567, 0.9696, 0.5759], ["Sc", 0.5874, 0.9894, 0.7863], ["O", 0.9579, 0.3474, 0.7022], ["Sc", 0.1922, 0.481, 0.5523], ["O", 0.3405, 0.4817, 0.5194], ["O", 0.0357, 0.4397, 0.8471], ["O", 0.3565, 0.9065, 0.6777], ["Si", 0.7101, 0.0985, 0.853], ["O", 0.8048, 0.4353, 0.5756], ["O", 0.5767, 0.5919, 0.8752], ["O", 0.503, 0.8333, 0.798], ["O", 0.1374, 0.6828, 0.8926], ["O", 0.9184, 0.86, 0.8504], ["Si", 0.6878, 0.567, 0.8442], ["O", 0.7115, 0.7137, 0.6794], ["O", 0.3533, 0.8892, 0.8923], ["O", 0.5855, 0.4853, 0.5342], ["Si", 0.8492, 0.0488, 0.7278], ["O", 0.8023, 0.5083, 0.5003], ["O", 0.8767, 0.8628, 0.4161], ["O", 0.7619, 0.312, 0.7512], ["Si", 0.0095, 0.7558, 0.5386], ["O", 0.7425, 0.7015, 0.8289], ["O", 0.2225, 0.529, 0.6111], ["O", 0.5052, 0.3097, 0.4905], ["O", 0.5012, 0.0079, 0.9391], ["O", 0.2436, 0.6944, 0.6728], ["Sc", 0.6702, 0.634, 0.923], ["O", 0.0945, 0.0025, 0.6591], ["Sc", 0.6145, 0.1748, 0.4966], ["O", 0.3523, 0.5022, 0.7371], ["O", 0.4198, 0.3715, 0.8025], ["O", 0.874, 0.8694, 0.9864], ["O", 0.9941, 0.7752, 0.6577], ["O", 0.8492, 0.1382, 0.8479], ["O", 0.767, 0.4932, 0.9538], ["Si", 0.8598, 0.6174, 0.4743], ["Si", 0.9997, 0.3543, 0.6557], ["Si", 0.4472, 0.444, 0.7056], ["O", 0.9223, 0.2467, 0.6297], ["O", 0.8098, 0.5347, 0.7219], ["Si", 0.3413, 0.4877, 0.7853], ["O", 0.9672, 0.1175, 0.7464], ["Si", 0.0628, 0.5001, 0.8041], ["O", 0.7984, 0.1286, 0.6885], ["O", 0.9629, 0.4818, 0.6332], ["Si", 0.0358, 0.8916, 0.6861], ["O", 0.9002, 0.3394, 0.9834], ["O", 0.3278, 0.1604, 0.5182], ["O", 0.241, 0.3293, 0.8759], ["O", 0.8821, 0.0044, 0.6247], ["O", 0.1984, 0.4403, 0.7922], ["Sc", 0.6102, 0.3182, 0.7846], ["O", 0.0084, 0.2606, 0.8965], ["Si", 0.1541, 0.9907, 0.6141], ["Si", 0.8258, 0.5216, 0.6152], ["O", 0.7544, 0.6792, 0.4461], ["O", 0.6633, 0.4711, 0.8086], ["O", 0.9092, 0.7183, 0.5053], ["O", 0.3951, 0.8164, 0.9695], ["O", 0.573, 0.0879, 0.5494], ["O", 0.3037, 0.3259, 0.5933], ["Si", 0.377, 0.9279, 0.9383], ["Si", 0.275, 0.8042, 0.7027], ["O", 0.75, 0.2887, 0.5245], ["O", 0.7924, 0.5068, 0.8762], ["Si", 0.2682, 0.4031, 0.6324], ["Sc", 0.0191, 0.1089, 0.8576], ["O", 0.4755, 0.0944, 0.7553], ["O", 0.5213, 0.006, 0.6273], ["O", 0.1392, 0.9639, 0.8627], ["O", 0.2592, 0.0073, 0.9534], ["Si", 0.6169, 0.046, 0.592], ["O", 0.3758, 0.8778, 0.4135], ["O", 0.8653, 0.0822, 0.5465], ["O", 0.2433, 0.1797, 0.4445], ["O", 0.5546, 0.2306, 0.9604], ["O", 0.058, 0.4701, 0.9209], ["O", 0.9743, 0.5601, 0.4484], ["O", 0.0578, 0.6445, 0.804], ["O", 0.1424, 0.8619, 0.718], ["Si", 0.7238, 0.4331, 0.5323], ["Si", 0.824, 0.1342, 0.6419], ["O", 0.7279, 0.4847, 0.6498], ["Si", 0.702, 0.5707, 0.6896], ["O", 0.1752, 0.8503, 0.6026], ["O", 0.02, 0.6837, 0.9613], ["Si", 0.6091, 0.1067, 0.9402], ["O", 0.7396, 0.0078, 0.7557], ["O", 0.343, 0.7713, 0.744], ["O", 0.8661, 0.3664, 0.4209], ["Si", 0.4746, 0.45, 0.501], ["O", 0.4892, 0.3114, 0.7254], ["O", 0.1078, 0.8403, 0.516], ["O", 0.1471, 0.3395, 0.6549], ["O", 0.1898, 0.764, 0.4459], ["O", 0.9032, 0.9248, 0.705], ["Sc", 0.225, 0.1915, 0.5637], ["O", 0.4662, 0.0681, 0.4542], ["O", 0.115, 0.1962, 0.8152], ["O", 0.7045, 0.1545, 0.6139], ["O", 0.9355, 0.8475, 0.5697], ["O", 0.2716, 0.9637, 0.481], ["Si", 0.377, 0.7642, 0.7911], ["O", 0.0971, 0.15, 0.9854], ["Si", 0.2857, 0.9484, 0.8533], ["O", 0.2673, 0.2187, 0.7467], ["O", 0.6932, 0.9489, 0.8445], ["O", 0.2333, 0.5667, 0.9603], ["Sc", 0.8122, 0.8014, 0.6416], ["O", 0.5824, 0.6593, 0.9733], ["Si", 0.1166, 0.6092, 0.9331], ["O", 0.2913, 0.0583, 0.6165], ["O", 0.3794, 0.3839, 0.9848], ["Sc", 0.9134, 0.2539, 0.5577], ["O", 0.5679, 0.5282, 0.7049], ["Sc", 0.2956, 0.2418, 0.8255], ["O", 0.0758, 0.6402, 0.5605], ["O", 0.0824, 0.3247, 0.5496], ["Si", 0.1042, 0.3705, 0.8841], ["O", 0.3492, 0.0725, 0.8382], ["O", 0.3681, 0.6198, 0.8048], ["Sc", 0.8716, 0.4004, 0.9141], ["Si", 0.8644, 0.406, 0.7377], ["O", 0.6601, 0.1435, 0.8965], ["O", 0.623, 0.1601, 0.8189], ["Si", 0.7762, 0.8208, 0.8574], ["O", 0.3797, 0.4225, 0.6634], ["Sc", 0.0793, 0.7771, 0.8457], ["O", 0.9755, 0.4221, 0.7717], ["O", 0.0895, 0.0812, 0.5822], ["O", 0.3654, 0.3721, 0.4185], ["Si", 0.3272, 0.0986, 0.4753], ["Sc", 0.088, 0.2396, 0.7585], ["O", 0.7126, 0.9245, 0.5867], ["O", 0.393, 0.143, 0.6808], ["Si", 0.4003, 0.1845, 0.7274], ["O", 0.4989, 0.5264, 0.4585], ["O", 0.2715, 0.8342, 0.8199], ["O", 0.8219, 0.6629, 0.6052], ["O", 0.7451, 0.7869, 0.9031], ["Si", 0.393, 0.025, 0.6513], ["Si", 0.1515, 0.8843, 0.4727], ["O", 0.7133, 0.1817, 0.4463], ["O", 0.7259, 0.0529, 0.9643], ["Sc", 0.1353, 0.6907, 0.6251]]}, "definitions": "The barrier for holes is the channel's valence edge less the insulator's, and that for electrons is the insulator's conduction edge less the channel's. By our own rule, the glass's valence edge passes over one filled level for every 20 anions, which in oxides usually puts it 0.2 to 0.7 eV under the highest, and with nitrogen can put it further. Its conduction edge passes over up to as many empty levels that are spread over fewer than ten atoms.", "run_times": ["r²SCAN and HSE06 on the channel's crystal in our DFT code (8 atoms): 26 s on 16 vCPUs (Intel Xeon).", "melt, quench and vibrations of the glass with PET-MAD, 6 runs (114 atoms): 978 to 2,525 s each on 4 vCPUs (AMD EPYC, Intel Xeon).", "r²SCAN relaxation of the glass in our DFT code, 6 runs (114 atoms): 125 to 663 s each on 16 vCPUs (AMD EPYC, Intel Xeon).", "levels of the glass in our DFT code, once with HSE06 and twice with dielectric-dependent PBE0, 6 runs (114 atoms): 268 to 544 s each on 16 vCPUs (AMD EPYC, Intel Xeon).", "melt and quench of the insulator on the channel with PET-MAD, 10 runs (235 atoms): 844 to 1,925 s each on 16 vCPUs (AMD EPYC, Intel Xeon).", "r²SCAN relaxation of the stack in our DFT code, 10 runs (235 atoms): 101 to 236 s each on 16 vCPUs (AMD EPYC, Intel Xeon)."]}